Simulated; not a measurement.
{"formula": "MoCr2MnAl2", "space_group": "P4mm", "property": "vacancy", "of": {"defect": "Mn vacancy", "charge": 0}, "method": {"name": "r²SCAN supercell, relaxed in a fixed cell", "program": "dft", "known_error": "In 25 pure metals the vacancy's energy was 0.3 eV from the measured one on average and up to 1.1 eV off; no alloy or metallic compound was checked, and of magnetic compounds only two oxides, whose O vacancies were 0.3 and 0.9 eV too high."}, "notes": ["It is in a ferrimagnetic supercell of 60 atoms that repeats every 9.7 Å.", "In the compound the chemical potential of Mn is at most its element's, and wherever it is lower, the vacancy costs less by as much.", "The remaining notes are on the crystal's structure and ground state.", "r²SCAN puts the magnetic metals Cr, Fe and Co too low in energy beside many of their compounds, so one that has been made can seem unstable, most of all where that element is among its competing phases.", "r²SCAN can give a metal moments that are too large, or that the real one lacks, and can choose the wrong order.", "r²SCAN's large moments on Cr made several metals' volumes over 5% too large in our tests."], "structure": {"cell": {"a": 3.082, "c": 8.826}, "sites": [["Mo", "1a", 0, 0, 0], ["Cr", "1a", 0, 0, 0.3576], ["Cr", "1b", 0.5, 0.5, 0.5041], ["Mn", "1b", 0.5, 0.5, 0.8421], ["Al", "1a", 0, 0, 0.6786], ["Al", "1b", 0.5, 0.5, 0.1768]], "relaxed_in": "r²SCAN", "starting_structure": "a calculated one, made by putting other elements into a structure from the Materials Project or the Crystallography Open Database and relaxing it with the learned potential PET-OMat"}, "values": {"formation_energy_with_its_atom_put_in_its_element_eV": 1.89, "the_same_with_no_atom_moved_eV": 2.14, "element_as": "antiferromagnetic δ-Mn (space group Im-3m, lower in r²SCAN than its usual form)", "change_of_net_moment_muB": -1.6}, "ground_state": {"method": "r²SCAN", "program": "dft", "energy_above_hull_meV_per_atom": 104, "magnetic_order": "ferrimagnetic"}, "notes_on_the_results": {"notes": ["Relaxing moves the nearest atoms: 4 Mo by 0.07 Å inwards; 5 Al by between 0.12 Å inwards and 0.06 Å outwards; 1 Cr by 0.13 Å outwards; 4 Mn by under 0.01 Å.", "A learned potential (PET-OMat) gave DFT its first guess, and found no other low minimum by pushing the atoms around this vacancy."]}, "run_times": {"this_property": ["The learned potential PET-OMat, relaxations of a supercell with a vacancy (59 atoms, 1 defect position): 21 s on 16 vCPUs (Intel Xeon).", "r²SCAN relaxation in a fixed cell, 2 runs (3×3×3 k-mesh, spin-polarised): 2.3 min (60 atoms, 4 steps) and 2.6 min (59 atoms, 5 steps) on 16 vCPUs (AMD EPYC).", "r²SCAN single point, 3 runs (spin-polarised): from 59 s (6 atoms, 1,800 k-points) to 7.8 min (59 atoms, 180 k-points) on 16 vCPUs, summing to 12 min.", "r²SCAN single point (6 atoms, 270 k-points, spin-polarised): 36 s on 4 vCPUs (Intel Xeon).", "Together these used 4.5 vCPU-hours.", "Its runs, timed or not, include those on the perfect crystal, but not any shared ones behind its element's energy."]}}